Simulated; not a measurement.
{"formula": "Ti5Nb5As6", "space_group": "Amm2", "property": "Bader charges", "method": {"name": "r²SCAN, with Bader's analysis of the density", "program": "our DFT code", "known_error": "In our tests on over 100 crystals, our DFT code's and VASP's mean charges of an element differed by 0.01 e in the median, and by about 0.3 e at most, in perchlorates, where our DFT code's match a calculation with all the electrons."}, "notes": ["Sites are numbered by element in the order of the structure's list, and are given only where an element's atoms differ by 0.05 e or more.", "A Bader charge is not an oxidation state: in a salt it's usually smaller, and in an alloy it also counts how the atoms share the space.", "Our own script averages the atoms' charges, and gives any maximum of the density on a bond between two like atoms of a non-metal or metalloid to those atoms.", "Electrons between the atoms, as in an electride, count as an atom's unless the density has a maximum there."], "values": {"mean_charges_e": {"Ti": 1.11, "Nb": 0.75, "As": -1.55}, "charges_of_unlike_sites_e": {"Ti1": 1.19, "Ti2": 1.1, "Nb1": 0.78, "Nb2": 0.77, "Nb3": 0.7, "As1": -1.58, "As2": -1.55, "As3": -1.58, "As4": -1.51}, "mean_basin_volumes_Å3": {"Ti": 10.6, "Nb": 16.5, "As": 20.3}}, "structure": {"cell": {"a": 5.18, "b": 13.062, "c": 7.619}, "sites": [["Ti", "2a", 0, 0, 0], ["Ti", "8f", 0.2467, 0.1674, 0.2337], ["Nb", "2b", 0.5, 0, 0.4991], ["Nb", "4d", 0, 0.133, 0.6003], ["Nb", "4e", 0.5, 0.1084, 0.8431], ["As", "2a", 0, 0, 0.3472], ["As", "2b", 0.5, 0, 0.1342], ["As", "4d", 0, 0.1882, 0.9256], ["As", "4e", 0.5, 0.2012, 0.5318]], "relaxed_in": "r²SCAN", "starting_structure": "a calculated one from the Alexandria database"}, "ground_state": {"method": "r²SCAN", "program": "our DFT code", "energy_above_hull_meV_per_atom": 58, "magnetic_order": "none"}, "run_times": {"this_property": ["Our DFT code, r²SCAN single point with Bader charges (16 atoms, 360 k-points): 56 s on 16 vCPUs (Intel Xeon)."]}}